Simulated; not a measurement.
{"formula": "Fe3Ni2Rh3", "space_group": "Immm", "property": "plasma frequency and Fermi velocity", "method": {"name": "r²SCAN", "program": "The DFT code and BoltzTraP2 26.3.1", "known_error": "In our tests on 28 metals, its plasma frequencies missed the measured ones by 13% in the median and were mostly too high, most of all in the magnets Fe and FeSn, at 1.7 and 2.6 times the measured."}, "notes": ["BoltzTraP2 interpolated the bands from 850 irreducible k-points. The sums over the Fermi surface are at 300 K, without spin–orbit coupling. The plasma frequency is Drude's, unscreened. All electrons are taken to have one mean free path λ, which isn't calculated. Correlations that make electrons heavier are left out.", "These are the figures of the magnetic order that is given, and can change much with that order.", "The remaining notes are on the crystal's structure and ground state.", "r²SCAN puts the magnetic metals Cr, Fe and Co too low in energy beside many of their compounds, so one that has been made can seem unstable, most of all where that element is among its competing phases.", "r²SCAN can give a metal moments that are too large, or that the real one lacks, and can choose the wrong order."], "caution": "The crystal's structure or ground state is in some doubt; see the notes after the results.", "structure": {"cell": {"a": 3.052, "b": 4.107, "c": 16.224}, "sites": [["Fe", "2a", 0, 0, 0], ["Fe", "4j", 0.5, 0, 0.3669], ["Ni", "4i", 0, 0, 0.2565], ["Rh", "2c", 0.5, 0.5, 0], ["Rh", "4j", 0.5, 0, 0.1276]], "relaxed_in": "r²SCAN", "starting_structure": "a calculated one from the Alexandria database"}, "values": {"plasma_frequency_eV": 4.93, "rms_fermi_velocity_1e5_m_per_s": 5.5, "resistivity_times_mean_free_path_1e-16_ohm_m2": 15.3, "lowest_plasma_frequency_eV": 4.52, "highest_plasma_frequency_eV": 5.18, "resistivity_times_mean_free_path_along_best_axis_1e-16_ohm_m2": 12.6, "resistivity_times_mean_free_path_along_worst_axis_1e-16_ohm_m2": 17.7, "spin_polarisation_of_current_percent": 85}, "ground_state": {"method": "r²SCAN", "program": "dft", "energy_above_hull_meV_per_atom": 38, "magnetic_order": "ferromagnetic"}, "notes_on_the_results": {"notes": ["The plasma frequency is 5.18 eV along c, 5.06 along b and 4.52 along a, with a root mean square of 4.93.", "The resistivity times λ is 12.6 × 10⁻¹⁶ Ω m² along b, 16.7 along c and 17.7 along a, with a harmonic mean of 15.3.", "The mean plasma frequency is 4.74 eV for the majority spin and 1.36 eV for the minority spin, which add in squares. In these sums the two spins have 0.13 and 0.27 states per eV and atom, with root-mean-square velocities of 9.32 and 1.84 × 10⁵ m/s. With one relaxation time, the current's spin polarisation is 85%, in favour of the majority spin.", "The remaining notes are on the crystal's structure and ground state.", "The crystal's relaxation moved far from the starting structure.", "The ground state leaves out spin–orbit coupling, which is strong on Rh, and can change or remove the moments, and with them the order and any gap."]}, "run_times": {"this_property": ["r²SCAN single point with band energies, 6 runs (8 atoms, 960 k-points, spin-polarised): from 18 s (bands at 425 k-points) to 28 s (bands at 320 k-points) on 16 vCPUs (AMD EPYC), summing to 2.3 min.", "BoltzTraP2, band interpolation and Boltzmann transport, 3 runs (8 atoms, 16 bands): from 36 s (128 irreducible k-points) to 40 s (850 irreducible k-points) on 4 vCPUs (Intel Xeon), summing to 1.9 min.", "Together these used 44 vCPU-minutes."]}}